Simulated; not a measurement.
{"formula": "Cu2Ge3O8", "space_group": "C2/m", "property": "Bader charges", "method": {"name": "r²SCAN+U (U = 3 eV on Cu), with Bader's analysis of the density", "program": "our DFT code", "known_error": "In our tests on over 100 crystals, our DFT code's and VASP's mean charges of an element differed by 0.01 e in the median, and by about 0.3 e at most, in perchlorates, where our DFT code's match a calculation with all the electrons."}, "notes": ["A Bader charge is not an oxidation state: in a salt it's usually smaller, and in an alloy it also counts how the atoms share the space.", "Our own script averages the atoms' charges, and gives any maximum of the density on a bond between two like atoms of a non-metal or metalloid to those atoms.", "The remaining notes are on the crystal's structure and ground state.", "In our tests on ten oxides and oxychlorides of divalent Cu, the gap in r²SCAN with a U missed measured ones by 0.4 eV on average, and was from 1.0 too narrow to 0.4 too wide.", "r²SCAN+U can choose the wrong magnetic order, or give one to a crystal that really has none."], "values": {"mean_charges_e": {"Cu": 1.28, "Ge": 2.51, "O": -1.26}, "mean_basin_volumes_Å3": {"Cu": 10.0, "Ge": 6.1, "O": 11.9}}, "structure": {"cell": {"a": 9.779, "b": 5.633, "c": 4.951, "beta": 101.01}, "sites": [["Cu", "4i", 0.281, 0, 0.9304], ["Ge", "2a", 0, 0, 0], ["Ge", "4h", 0, 0.2615, 0.5], ["O", "4i", 0.0964, 0, 0.3628], ["O", "4i", 0.3951, 0, 0.6077], ["O", "8j", 0.1164, 0.227, 0.8669]], "relaxed_in": "r²SCAN+U (U = 3 eV on Cu)", "starting_structure": "a calculated one from the Alexandria database"}, "ground_state": {"method": "r²SCAN+U", "program": "our DFT code", "energy_above_hull_meV_per_atom": 61, "magnetic_order": "antiferromagnetic"}, "run_times": {"this_property": ["Our DFT code, r²SCAN+U single point with Bader charges (26 atoms, 168 k-points, spin-polarised): 70 s on 16 vCPUs (AMD EPYC)."]}}